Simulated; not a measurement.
{"formula": "Li3NiIn2O6", "space_group": "C2/m", "property": "band gap", "method": {"name": "HSE06, without phonons or spin–orbit coupling", "program": "dft", "known_error": "In our tests on 44 magnetic insulators of 3d metals, HSE06 missed the measured gap, mostly an edge of absorption, by 0.7 eV on average, and was usually too wide."}, "notes": ["Whether the gap is direct is judged in the zone of the magnetic cell, which is twice as large as the crystal's primitive cell and folds its bands.", "HSE06 can hold up moments and open a false gap in a compound that is really a metal, as many with one d electron or a mixed valence are.", "HSE06 with spin–orbit coupling isn't set up here for magnets.", "Spin–orbit coupling, which is left out, may change this gap.", "The remaining notes are on the crystal's structure and ground state.", "r²SCAN+U can choose the wrong magnetic order, or give one to a crystal that really has none."], "caution": "The crystal's structure or ground state is in some doubt; see the notes after the results.", "values": {"band_gap_eV": 1.97, "gap_type": "indirect", "least_direct_gap_eV": 2.21, "band_gap_with_spin_orbit_eV": null, "sizes_of_the_largest_moments_within_atomic_spheres_μB": {"Ni": 0.89}}, "structure": {"cell": {"a": 5.284, "b": 9.357, "c": 5.135, "beta": 108.2}, "sites": [["Li", "2a", 0, 0, 0], ["Li", "4g", 0, 0.3542, 0], ["Ni", "2d", 0, 0.5, 0.5], ["In", "4h", 0, 0.1703, 0.5], ["O", "4i", 0.272, 0, 0.7217], ["O", "8j", 0.234, 0.3441, 0.7407]], "relaxed_in": "r²SCAN+U (U = 2.4 eV on Ni)", "starting_structure": "a calculated one from the Alexandria database"}, "ground_state": {"method": "r²SCAN+U", "program": "dft", "energy_above_hull_meV_per_atom": 47, "band_gap_eV": 0.56, "magnetic_order": "antiferromagnetic"}, "notes_on_the_results": {"notes": ["The remaining notes are on the crystal's structure and ground state.", "Started from a learned potential's guess instead, DFT relaxes the crystal into another form, with space group C2/m and 10.19 Å³ per atom, which is 9 meV per atom lower, and which the energy above the hull doesn't count."]}, "run_times": {"this_property": ["HSE06 single point with band energies (24 atoms, 36 k-points, bands at 6 k-points, spin-polarised): 1.8 min on 16 vCPUs (Intel Xeon)."]}}